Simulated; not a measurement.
{"formula": "Fr2NaCeI6", "space_group": "Fm-3m", "property": "refractive index and optical absorption", "method": {"name": "r²SCAN+U by independent particles, moved to HSE06's gap, without excitons, local fields, phonons or spin–orbit coupling", "program": "dft", "known_error": "We have no test on magnets, and in our tests on 54 other crystals with direct gaps over 1.2 eV, it missed the refractive index measured below the gap by 3% on average."}, "notes": ["Spin–orbit coupling, which is left out, splits a partly filled f shell, and may change the gap and this spectrum markedly.", "The onsets share the error of HSE06's gap. We have no test on such magnets, and in our tests on 44 magnetic insulators of 3d metals HSE06 missed the measured gap by 0.7 eV on average.", "The remaining notes are on the crystal's structure and ground state.", "Nearly all the compounds of Fr from which the hull is built are copies of like elements' compounds, so a missing competing phase is likelier than usual.", "In our tests on UO₂, CeO₂ and CeF₃, the gap in r²SCAN+U was about 1 to 3 eV too narrow (against the measured gaps in Chen and Kaltsoyannis, J. Phys. Chem. C 126, 11426, 2022; Lukens et al., Chemical Science, 2023; and Itoh et al., Journal of Luminescence, 2009).", "r²SCAN+U can choose the wrong magnetic order, or give one to a crystal that really has none."], "caution": "Some of these results are doubtful; see the notes after them.", "values": {"refractive_index_at_long_wavelengths": 1.75, "electronic_permittivity": 3.08, "refractive_index_at_589_nm": 1.79, "abbe_number": 34, "onset_of_direct_absorption_at_1_per_μm_eV": 4.82, "onset_above_band_gap_eV": 0.61, "onset_of_direct_absorption_at_10_per_μm_eV": 6.08, "direct_absorption_at_589_nm_per_μm": 0, "efficiency_of_an_ideal_solar_cell_0.5_μm_thick_by_direct_absorption_percent": 0.0}, "structure": {"cell": {"a": 12.496}, "sites": [["Fr", "8c", 0.25, 0.25, 0.25], ["Na", "4a", 0, 0, 0], ["Ce", "4b", 0.5, 0.5, 0.5], ["I", "24e", 0.2501, 0, 0]], "relaxed_in": "r²SCAN+U (U = 1 eV on Ce)", "starting_structure": "a guess, made by putting other elements into another crystal's structure, with its cell estimated from like compounds, by learned potentials and a fit to DFT's volumes"}, "ground_state": {"method": "r²SCAN+U", "program": "dft", "energy_above_hull_meV_per_atom": 0, "magnetic_order": "ferromagnetic", "kind_of_order_is_decided_in_this_method": false}, "notes_on_the_results": {"notes": ["Every transition is moved up by 2.13 eV, which makes the least direct gap 4.21 eV, as in HSE06. That is also its band gap.", "The transition across r²SCAN+U's least direct gap, at L, is forbidden or nearly so: its Kane energy 2|p|²/m is under 0.01 eV. The first transition at that point whose mean Kane energy is 1 eV or more lies 2.11 eV higher.", "Direct absorption that is under 1 per μm, but can still matter in a thick piece, begins at the least direct gap of 4.21 eV.", "Up to 11 eV, the mean ε₂, smoothed by 0.1 eV, has peaks of 4.1 at 6.6 eV and 6.2 at 9.0 eV.", "The shift exceeds the gap that it corrects, so the strength of the absorption near the edge is uncertain. Where that absorption is strong, the index is uncertain too, even at long wavelengths. In a magnet one shift for all transitions is crude, and those within an ion's own shell, which colour many such crystals, are missing. If p, d or f levels of I form a band edge, spin–orbit coupling mixes them, which can brighten a weak or forbidden transition, though not one that parity forbids. r²SCAN+U misplaces the f levels of Ce, so the transitions from or to them are unreliable.", "The remaining notes are on the crystal's structure and ground state.", "The magnetic order is undecided, since the lowest states are too close to rank with confidence. The spins lie 8.8 Å or more apart and hardly couple, so they would be paramagnetic at all but the lowest temperatures."]}, "run_times": {"this_property": ["HSE06 single point with band energies (10 atoms, 16 k-points, bands at 3 k-points, spin-polarised): 2.8 min on 32 vCPUs (Intel Xeon).", "r²SCAN+U single point with independent-particle optics, 2 runs (10 atoms, 108 k-points, spin-polarised): 44 s (1 k-point for the optics, 37 empty bands) and 14 min (92 empty bands, k·p interpolation between the k-points) on 4 vCPUs.", "Together these used 2.5 vCPU-hours."]}}